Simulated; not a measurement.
{"formula": "Ba2Bi2O7", "space_group": "Imma", "property": "relaxed structure and formation energy", "method": {"name": "r²SCAN", "program": "dft", "known_error": "On oxides and halides in our tests, it missed measured formation enthalpies by 0.07 eV per atom and volumes by 1% on average. Its competing phases and elements may have used one too. Put on one zero, their energies agreed within 0.13 meV per atom in nine of ten, but about one magnetic run in fifty ended in another state."}, "notes": ["A learned potential took the relaxation's first steps, and DFT finished it. No distortion of lower symmetry was looked for, except any that an order of spins or orbitals brings, so the crystal may be unstable against one.", "The values with spin–orbit coupling rest on a further run, with no atom moved. All the others leave it out. In our tests on four compounds of Pb, formation energies lay 0.12 eV per atom below measured enthalpies on average without the coupling, and 0.03 below with it.", "The hull is built from a list of measured and predicted phases of these elements, in the same method. Most of those were relaxed by a learned potential and then loosely by DFT, which in a few left the potential's cell as it was.", "Without spin–orbit coupling, which lowers free atoms of Tl, Pb, Bi and Po, the cohesive energy is too high.", "A label such as Ba1 counts that element's sites, in the structure's order.", "The formation energy is relative to bcc Ba, rhombohedral Bi and O₂ molecules.", "Our list of phases has no other structure of this formula, so none was compared."], "caution": "Some of these results are doubtful; see the notes after them.", "values": {"formation_energy_eV_per_atom": -1.831, "energy_above_hull_meV_per_atom": 0, "cohesive_energy_eV_per_atom": 4.42, "band_gap_eV": 0.6, "gap_is_direct": false, "least_direct_gap_eV": 0.88, "density_g_per_cm3": 7.39, "volume_Å3_per_atom": 16.43, "magnetic_order": "none", "formation_energy_with_spin_orbit_eV_per_atom": -1.745, "band_gap_with_spin_orbit_eV": 0.63, "least_direct_gap_with_spin_orbit_eV": 0.91, "dimensions_of_bonding": 3, "is_polar": false, "nearest_neighbours_Å": {"Bi–O": 2.03, "Ba–O": 2.54}, "neighbours": {"Ba1": "8 O (2 at 2.54, 4 at 2.77 and 2 at 3.02 Å) [BaO₈ hexagonal bipyramid]", "Ba2": "8 O (4 at 2.67 and 4 at 2.99 Å)", "Bi1 and Bi2": "6 O at 2.03 to 2.17 Å [BiO₆ octahedron, angles 82 to 98°]", "O1 and O3": "2 Bi at 2.11 to 2.17 Å (135 to 137° apart) and 2 Ba at 2.77 to 3.02 Å", "O2": "1 Bi at 2.03 Å and 3 Ba (1 at 2.54 and 2 at 2.67 Å)"}, "shortest_distances_of_other_pairs_Å": {"Ba–Ba": 3.98, "Ba–Bi": 3.98, "Bi–Bi": 3.98}, "lowest_mixture_of_other_formulas": [{"formula": "BaBiO3", "space_group": "C2/m", "share_of_atoms": 0.909, "formation_energy_eV_per_atom": -1.995, "structure_is_from": "the Materials Project"}, {"formula": "O2", "space_group": "C2/m", "share_of_atoms": 0.091, "formation_energy_eV_per_atom": -0.028, "structure_is_from": "the Materials Project"}], "energy_above_that_mixture_meV_per_atom": -15}, "structure": {"cell": {"a": 8.011, "b": 11.038, "c": 8.175}, "sites": [["Ba", "4a", 0, 0, 0], ["Ba", "4c", 0.25, 0.25, 0.25], ["Bi", "4b", 0, 0, 0.5], ["Bi", "4d", 0.25, 0.25, 0.75], ["O", "4e", 0, 0.25, 0.8512], ["O", "8h", 0, 0.0915, 0.2851], ["O", "16j", 0.204, 0.1192, 0.5673]], "relaxed_in": "r²SCAN", "before_relaxation": {"source": "a guess, made by putting other elements into another crystal's structure, and relaxing or resizing it with learned potentials", "space_group": "Imma", "cell": {"a": 8.002, "b": 11.077, "c": 8.152}, "sites": [["Ba", "4a", 0, 0, 0], ["Ba", "4c", 0.25, 0.25, 0.25], ["Bi", "4b", 0, 0, 0.5], ["Bi", "4d", 0.25, 0.25, 0.75], ["O", "4e", 0, 0.25, 0.8521], ["O", "8h", 0, 0.0917, 0.2841], ["O", "16j", 0.204, 0.1194, 0.5666]]}}, "notes_on_the_results": {"notes": ["With a gap as narrow as this crystal's, r²SCAN can put the wrong valley lowest, as it does in Ge.", "Through its 8 O, Ba1 shares edges with 4 Ba and 6 Bi, and corners with 2 Ba and 2 Bi. Through its 8 O, Ba2 shares edges with 6 Ba and 6 Bi. Through its 6 O, Bi1 shares edges with 6 Ba, and corners with 2 Ba and 4 Bi (Bi–O–Bi 137°). Through its 6 O, Bi2 shares edges with 6 Ba, and corners with 6 Bi (Bi–O–Bi 135 to 137°).", "The relaxed crystal is itself among the listed phases, one built by analogy with a form of Sr₂Sb₂O₇.", "No moments survive from a start with parallel spins.", "The band gap is indirect, from the zone-boundary point k = (0.5, 0, 0.5) to Γ. The least direct gap lies at a point near k = (0, 0, 0.07). Here k is in the reciprocal axes of the conventional cell.", "Spin–orbit coupling changes the gap by at most a third, and on average narrows the direct gaps by under a third of the least one, so the bands are taken not to be inverted by it.", "At its size, the gap in r²SCAN is typically 20 to 40% too narrow, by our tests, and can be under half the real one."]}, "run_times": {"relaxation_and_ground_state": ["The learned potential PET-MAD, first guess at the structure, which DFT may not use (22 atoms): 14 s on 4 vCPUs (AMD EPYC).", "r²SCAN single point, 2 runs (22 atoms): 14 s (45 k-points) and 19 s (3×3×3 k-mesh, spin-polarised) on 4 vCPUs (AMD EPYC).", "r²SCAN single point (22 atoms, 5×5×5 k-mesh): 10 s on 16 vCPUs (AMD EPYC).", "r²SCAN relaxation (22 atoms, 4×4×4 k-mesh, 5 steps): 12 s on 16 vCPUs (AMD EPYC).", "r²SCAN single point with band energies, 3 runs (22 atoms, 4×4×4 k-mesh): from 8 s (bands at 30 k-points) to 30 s (bands at 93 k-points) on 16 vCPUs, summing to 49 s.", "r²SCAN+SOC single point with band energies, 2 runs (22 atoms, 45 k-points): 19 s (bands at 11 k-points) and 31 s (with a search for the band edges over many further k-points) on 16 vCPUs (AMD EPYC).", "Together these used 35 vCPU-minutes."]}}